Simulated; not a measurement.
{"formula": "HoAl3(BO3)4", "space_group": "R32", "property": "point defect", "of": {"defect": "Al vacancy"}, "method": {"name": "r²SCAN supercell at one k-point, searched from several starting structures in PBEsol, corrected for its size, and set against HSE06's band edges", "program": "VASP 6.6.1, with our DFT code for the band edges and the permittivity, and pydefect 0.10.1 for the correction"}, "notes": ["Charges from +3 to −3 were calculated, in a supercell of 120 atoms whose images lie 11.0 Å apart. There, at one mean-value k-point, away from Γ, VASP relaxed 51 defect structures with PBEsol, and then, with r²SCAN, the best at each charge that the defect held. A relaxation stops, often at its first step in the second functional, once it is predicted to gain under 4 meV more in the first or 8 meV in the second, and that gain is counted. One that runs out of steps may have up to 50 meV left. The size correction (after Kumagai and Oba) uses a static permittivity of 9.7 to 11.0 by axis.", "Only the nearest neighbours are listed, so longer bonds may be left out.", "The remaining notes are on the crystal's structure and ground state.", "Ho is calculated as trivalent, with its 4f electrons held in the core, so their moment and levels are left out. Its PAW file is pslibrary's, regenerated with an added f projector that was set by agreement with VASP.", "The gap in r²SCAN is usually too narrow, but the 4f levels that are left out, above all Pr's and Tb's, can really lie inside a wide gap, and make the real one narrower still."], "caution": "Some of these results are doubtful; see the notes after them.", "values": {"stable_charges": null, "transition_levels": null, "formation_energy_with_fermi_level_at_valence_band_top_eV": null, "formation_energy_with_fermi_level_in_mid_gap_eV": null}, "structure": {"cell": {"a": 9.276, "c": 7.208}, "sites": [["Ho", "3a", 0, 0, 0], ["Al", "9d", 0.5556, 0, 0], ["B", "3b", 0, 0, 0.5], ["B", "9e", 0.4433, 0, 0.5], ["O", "9e", 0.5916, 0, 0.5], ["O", "9e", 0.8512, 0, 0.5], ["O", "18f", 0.033, 0.2164, 0.1872]], "relaxed_in": "r²SCAN", "starting_structure": "a measured one from the Crystallography Open Database"}, "ground_state": {"method": "r²SCAN", "program": "our DFT code", "energy_above_hull_meV_per_atom": 0, "magnetic_order_without_4f_moments": "none"}, "notes_on_the_results": {"notes": ["The band edges are HSE06's, by our DFT code, 7.5 eV apart. Aligned by the mean electrostatic potential, HSE06's valence-band top lies 0.92 eV below r²SCAN's, and its conduction-band bottom 0.28 eV above r²SCAN's, whose gap is 6.32 eV with the supercell's settings. The 4f electrons of Ho are held in the core, so any band edge, level or trapping that they would bring is left out. Unless it is said below, a deep level stays put while those edges move, so its depth changes by that edge's shift.", "The defect's levels aren't settled, since at a charge of +1, 0 and −1 a run didn't finish or didn't settle.", "The study goes on without counting those runs of the defect, so none of the numbers below is settled. As the Fermi level rises through the gap, the defect's charge goes from +2 to +1, then −2, then −3. (+2/+1) lies 1.01 eV above the valence-band top and 6.52 eV below the conduction-band bottom. (+1/−2) isn't settled: it comes out 1.73 eV above the valence-band top and 5.79 eV below the conduction-band bottom, but would move towards the trapped hole's level by as much as that one is too deep, divided by its change of charge. The crossing (+1/−3) doesn't depend on that, and lies 2.15 eV above the valence-band top. (−2/−3) lies 3.38 eV above the valence-band top and 4.14 eV below the conduction-band bottom: its hole traps itself on a single O (one with 1 Al and 1 B neighbours). That comes from the closed shell's own orbital, counted from the band edge, which avoids the self-interaction that spreads such a carrier. This level moves with that edge, so HSE06's shift is no part of its depth.", "At a charge of −3, its 6 nearest O (at first 1.86 to 1.93 Å away) move about 0.25 Å outwards. At a charge of +1, one O atom nearby moves 1.6 Å towards the site, and then has 2 O at 1.44 to 1.49 Å, while one other O atom moves 1.4 Å towards the site. At a charge of +2, with one unpaired electron and 57% of the atoms' spin on one O, one O atom nearby moves 1.6 Å, and then has 2 O at 1.45 to 1.48 Å, while one other O atom moves 1.2 Å towards the site. At a charge of −2 the defect has the trapped hole. 79% of its orbital is on one O, with 10% on another O nearby. The first O's bond to B, of 1.31 Å, lengthens by 0.07 Å, and its bond to Al, of 1.77 Å, lengthens by 0.20 Å.", "Formation energy, not settled: 2.61 eV with the Fermi level in mid-gap (4.31 eV at the valence-band top and −8.68 eV at the conduction-band bottom), under the conditions of growth that favour the defect most, with a chemical potential, counted from the element at 0 K, of −6.79 eV for Al, in equilibrium with O₂ gas at 1000 K and 1 bar, solid HoB₃O₆ from the Materials Project and solid Al₄B₆O₁₅ from the Materials Project. Under the conditions that favour it least, it costs 4.99 eV more. Where the energy is below zero, the defect would form until it had moved the Fermi level.", "At a charge of −2 the defect can capture an electron from the conduction-band bottom, which frees 4.14 eV. Its luminescence isn't settled, since its levels aren't, so these numbers are only for information. The atoms then move, by 1.8 amu^½ Å in mass-weighted distance, and give 1.43 eV to phonons, so the emission peaks at 2.71 eV. Of that relaxation, 0.39 eV is the correction for the cell's size, mostly for the ions' polarisation beyond it. The motion and its forces are only those within the cell. By the forces that set off that motion, the phonons' mean energy is 107 meV, and so the Huang–Rhys factor is 13. That makes the band 0.92 eV wide at half its height in the cold, and 0.94 eV at 300 K. The two states' parabolas cross 1.3 eV up, which is the classical barrier to capture without light. Any error in HSE06's gap passes into these energies.", "At a charge of +1, 0 and −1 at least one starting structure didn't settle, or rearranged the whole cell, and is left out. At a charge of −1 or above, the vacancy's holes can bond the anions around it in many ways. So further starting structures brought those anions together, or moved one towards the empty site. The most promising new structures, if any, were also relaxed in r²SCAN, and count where it finds them clearly lower. A still lower one isn't ruled out."], "on_the_method": {"known_error": "This sort of defect wasn't checked systematically, but donors' levels deeper than 0.1 eV were 0.4 eV from measured ones on average, and anion vacancies' 0.6 eV; formation energies were 0.5 eV off for Schottky and Frenkel pairs, nearly all in halides, and a like calculation of neutral oxygen vacancies was 0.8 eV off."}}, "run_times": {"this_property": ["Our DFT code, r²SCAN single point (20 atoms, 4×4×4 k-mesh): 17 s on 4 vCPUs (Intel Xeon).", "Our DFT code, HSE06 single point with band energies (20 atoms, 28 k-points, bands at 4 k-points): 47 s on 16 vCPUs (Intel Xeon).", "Our DFT code, r²SCAN single point with band energies (20 atoms, 100 k-points, bands at 4 k-points): 16 s on 4 vCPUs (Intel Xeon).", "Our DFT code, r²SCAN DFPT Γ-point phonons, permittivity and Born charges with their ground state (20 atoms, 4×4×4 k-mesh): 4.5 min on 16 vCPUs (AMD EPYC).", "pydefect, finite-size charge corrections, 54 runs: 2 to 6 s each on 4 vCPUs, summing to 2.5 min.", "Its runs, timed or not, include those on the perfect crystal, and any on an element, but not those behind its hull of competing phases."]}}